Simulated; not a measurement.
{"formula": "Cs2RbTl3Cl6", "space_group": "C2/m", "property": "effective masses", "method": {"name": "r²SCAN+rVV10 without spin–orbit coupling or phonons, as the bare bands' conductivity masses, averaged over each edge's carriers at 300 K", "program": "The DFT code and BoltzTraP2 26.3.1"}, "notes": ["A carrier's mass is the harmonic mean over directions.", "The distance to the next band is the least at one k-point, among the states within 0.1 eV of the edge.", "Spin–orbit coupling on its heavy atoms can change the masses markedly.", "Coordinates of k are in the reciprocal axes of the conventional cell.", "The remaining notes are on the crystal's structure and ground state.", "Without spin–orbit coupling, the gap in r²SCAN+rVV10 of a halide of Tl or Pb is typically about 10% too narrow.", "With spin–orbit coupling a gap in r²SCAN+rVV10 is usually too narrow, so it needn't be nearer the real one than the gap without."], "caution": "Some of these results are doubtful; see the notes after them.", "values": {"electron_mass_mₑ": 0.53, "electron_masses_by_direction_mₑ": {"at 27° from c": 0.65, "across that direction": 0.48}, "electron_density_of_states_mass_mₑ": 0.51, "effective_density_of_conduction_states_at_300_K_per_cm3": 9.2e+18, "conduction_bottom_at": "zone-boundary point k = (1, 0, −0.5)", "distance_to_the_next_conduction_band_eV": 0.57, "hole_mass_mₑ": 3.0, "hole_masses_by_direction_mₑ": {"along b": 2.1, "at 2° from c": 2.2, "at 2° from the normal to the bc plane": 15}, "hole_density_of_states_mass_mₑ": 6.3, "effective_density_of_valence_states_at_300_K_per_cm3": 4e+20, "valence_top_at": "zone-boundary point k = (0.5, 0.5, −0.5)", "distance_to_the_next_valence_band_eV": 0.0}, "structure": {"cell": {"a": 20.076, "b": 4.673, "c": 9.251, "beta": 101.2}, "sites": [["Cs", "4i", 0.3326, 0, 0.684], ["Rb", "2a", 0, 0, 0], ["Tl", "2c", 0, 0, 0.5], ["Tl", "4i", 0.334, 0, 0.1791], ["Cl", "4i", 0.1602, 0, 0.5783], ["Cl", "4i", 0.1641, 0, 0.0483], ["Cl", "4i", 0.4931, 0, 0.2486]], "relaxed_in": "r²SCAN+rVV10", "starting_structure": "a calculated one from the Alexandria database"}, "ground_state": {"method": "r²SCAN+rVV10", "program": "dft", "energy_above_hull_meV_per_atom": 42, "magnetic_order": "none"}, "notes_on_the_results": {"on_the_method": {"known_error": "We have no test on bands as narrow as its holes', whose masses depend strongly on the functional, and whose real carriers often hop as small polarons."}}, "run_times": {"this_property": ["r²SCAN+rVV10 single point with band energies, 5 runs (12 atoms, 25 k-points): from 9 s (bands at 46 k-points) to 25 s (bands at 320 k-points) on 16 vCPUs, summing to 91 s.", "r²SCAN+rVV10 single point with band energies (12 atoms, 25 k-points, bands at 1 k-point): 14 s on 4 vCPUs (Intel Xeon).", "BoltzTraP2, band interpolation and Boltzmann transport (12 atoms, 4 bands, 554 irreducible k-points): 4 s on 4 vCPUs (AMD EPYC).", "Together these used 25 vCPU-minutes."]}}